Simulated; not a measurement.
{"formula": "ScInCrCl6", "space_group": "C2", "property": "band gap", "method": {"name": "HSE06, without phonons or spin–orbit coupling", "program": "dft", "known_error": "In our tests on 44 magnetic insulators of 3d metals, HSE06 missed the measured gap, mostly an edge of absorption, by 0.7 eV on average, and was usually too wide."}, "notes": ["The least direct gap is taken within one spin.", "HSE06's band edges were sought on its k-mesh, at points where the ground state's bands lie at or near their edges, and where its own levels pointed to a narrower gap. So a place that symmetry doesn't fix is usually taken from those bands, and is only rough.", "Excitations within a partly filled d shell can absorb light far below this gap.", "HSE06 with spin–orbit coupling isn't set up here for magnets.", "Spin–orbit coupling, which is left out, may change this gap.", "Coordinates of k are in the reciprocal axes of the conventional cell.", "The remaining notes are on the crystal's structure and ground state.", "r²SCAN+U+rVV10 can choose the wrong magnetic order, or give one to a crystal that really has none."], "caution": "The crystal's structure or ground state is in some doubt; see the notes after the results.", "values": {"band_gap_eV": 3.03, "gap_type": "indirect", "valence_top_at": "near k = (0.28, 0, −0.39)", "conduction_bottom_at": "near k = (0.26, 0.95, −0.41)", "least_direct_gap_eV": 3.13, "least_direct_gap_at": "near k = (0.36, 0, −0.31)", "band_gap_with_spin_orbit_eV": null, "sizes_of_the_largest_moments_within_atomic_spheres_μB": {"Cr": 3.45}}, "structure": {"cell": {"a": 6.696, "b": 10.919, "c": 6.802, "beta": 92.97}, "sites": [["Sc", "2a", 0, 0, 0], ["In", "2b", 0, 0.6694, 0.5], ["Cr", "2a", 0, 0.3389, 0], ["Cl", "4c", 0.1231, 0.1777, 0.2126], ["Cl", "4c", 0.1728, 0.8606, 0.2315], ["Cl", "4c", 0.1877, 0.491, 0.1906]], "relaxed_in": "r²SCAN+U+rVV10 (U = 1 eV on Cr)", "starting_structure": "a calculated one from the Alexandria database"}, "ground_state": {"method": "r²SCAN+U+rVV10", "program": "dft", "energy_above_hull_meV_per_atom": 24, "band_gap_eV": 1.51, "magnetic_order": "ferromagnetic", "kind_of_order_is_decided_in_this_method": false}, "notes_on_the_results": {"notes": ["Both edges belong to the majority spin.", "The remaining notes are on the crystal's structure and ground state.", "The magnetic order is undecided, since the lowest states are too close to rank with confidence.", "The gap depends on the order: in r²SCAN+U+rVV10 and on the same k-points, another state, with opposed spins and no net moment, has a gap that is 0.10 eV wider."]}, "run_times": {"this_property": ["HSE06 single point with band energies (9 atoms, 32 k-points, bands at 5 k-points, spin-polarised): 43 s on 16 vCPUs (Intel Xeon)."]}}